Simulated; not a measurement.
{"formula": "Y6Bi2SbTe3", "space_group": "C2/m", "property": "surface energy and work function", "of": {"face": "(0 0 1)", "termination": "half a plane of Te, with Y at 0.70 Å and Bi at 1.42 Å beneath it as cut"}, "method": {"name": "r²SCAN+rVV10 on a slab", "program": "dft", "known_error": "In our r²SCAN tests, work functions were 0.2 eV too low on average and up to 0.7 (37 faces of 16 crystals), and five elements' mean surface energies within 21% of measurement; compounds' are untested."}, "notes": ["The surface stress is rough: in our test on one face of a metal, it went from 0.8 to 1.9 N/m with the mesh and the thickness.", "The cut leaves half of one plane on each side, and a face that ends in a whole plane can have very different values.", "The slab is bare and stoichiometric. A learned potential (PET-OMat) chose its cut and starting positions, from which r²SCAN+rVV10 relaxed it. A reconstruction may have been missed, and no other thickness was tried.", "The values leave out spin–orbit coupling."], "values": {"surface_energy_J_per_m2": 1.21, "work_function_eV": 3.72, "tensile_surface_stress_averaged_over_directions_N_per_m": 0.8, "outer_atoms_move_out_from_slab_middle_A": {"Te": 0.02}}, "structure": {"cell": {"a": 19.094, "b": 4.386, "c": 8.767, "beta": 102.92}, "sites": [["Y", "4i", 0.163, 0, 0.0829], ["Y", "4i", 0.1671, 0, 0.5818], ["Y", "4i", 0.5001, 0, 0.2408], ["Bi", "4i", 0.3335, 0, 0.6665], ["Sb", "2a", 0, 0, 0], ["Te", "2c", 0, 0, 0.5], ["Te", "4i", 0.3321, 0, 0.1663]], "relaxed_in": "r²SCAN+rVV10", "starting_structure": "a calculated one from the Alexandria database", "slab": {"atoms": 48, "thickness_A": 17.1, "surface_cell": {"a": 8.77, "b": 9.8, "gamma": 77.1}}}, "ground_state": {"method": "r²SCAN+rVV10", "program": "dft", "energy_above_hull_meV_per_atom": 6, "magnetic_order": "none"}, "notes_on_the_results": {"notes": ["The cut breaks 9.6 Y–Bi (3.09 Å) and 7.2 Y–Te (3.11 to 3.16 Å) bonds per nm², for the two new faces together.", "Another cut of this face gives 1.21 J/m², as the mean of its two sides.", "Another cut of this face gives 1.16 J/m², as the mean of its two sides.", "Another cut of this face gives 1.17 J/m², as the mean of its two sides."]}, "run_times": {"this_property": ["The learned potential PET-OMat, first guess at the structure, which DFT may not use (12 atoms): 10 s on 4 vCPUs (AMD EPYC).", "The learned potential PET-OMat, screening and relaxations of candidate slabs, 3 runs (at most 112 atoms): from 38 s (1 face) to 3.4 min (17 faces) on 16 vCPUs (AMD EPYC), summing to 5.1 min.", "r²SCAN+rVV10 relaxation in a fixed cell, 6 runs (cell with vacuum): from 54 s (24 atoms, 45 k-points, 5 steps) to 7.2 min (48 atoms, 20 k-points, 7 steps) on 16 vCPUs, summing to 20 min.", "r²SCAN+rVV10 single point, 10 runs: from 54 s (24 atoms, 91 k-points, cell with vacuum) to 7.5 min (48 atoms, 42 k-points, cell with vacuum) on 16 vCPUs (Intel Xeon), summing to 29 min.", "Together these used 14 vCPU-hours.", "These runs were for 6 cuts of its faces together."]}}